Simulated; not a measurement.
{"formula": "AgAl3As2Se2", "space_group": "P-4m2", "property": "point defect", "of": {"defect": "Se on As's site"}, "method": {"name": "DD-RSH-CAM supercell at one k-point, with the atoms held where r²SCAN left them after a search in PBEsol, and corrected for its size", "program": "VASP 6.6.1, with our DFT code for the band gap and the permittivities, and pydefect 0.10.1 for the correction", "known_error": "This sort of defect wasn't checked systematically, but donors' levels deeper than 0.1 eV were 0.4 eV from measured ones on average, and anion vacancies' 0.2 eV."}, "notes": ["Charges from +1 to −1 were calculated, in a supercell of 64 atoms whose images lie 11.3 Å apart. There, at one mean-value k-point, away from Γ, VASP relaxed nine defect structures with PBEsol, and then, with r²SCAN, the best at each charge that the defect held. A relaxation stops, often at its first step in the second functional, once it is predicted to gain under 4 meV more in the first or 8 meV in the second, and that gain is counted. One that runs out of steps may have up to 50 meV left. The size correction (after Kumagai and Oba) uses a static permittivity of 8.9 to 9.4 by axis.", "VASP then ran DD-RSH-CAM on four of the defect's structures and on the perfect cell, with the atoms held. Those are the states that were stable in r²SCAN or might become so, and the hybrid hasn't tested any other charge. The valence-band top is the perfect cell's highest level, moved by r²SCAN's step from its k-point to the true top, and the gap of 2.4 eV is DD-RSH-CAM's by our DFT code. DD-RSH-CAM's share of exact exchange falls from 100% at short range to 14% at long range, which is the inverse of the crystal's electronic permittivity, and is half way between at 0.4 Å.", "The remaining notes are on the crystal's structure and ground state.", "r²SCAN puts Cu's and Ag's filled d levels too high, so such a compound's gap is typically 0.6 to 1.1 eV too narrow, and can close."], "caution": "Some of these results are doubtful; see the notes after them.", "values": {"stable_charges": null, "transition_levels": null}, "structure": {"cell": {"a": 3.989, "c": 11.963}, "sites": [["Ag", "1a", 0, 0, 0], ["Al", "1d", 0, 0, 0.5], ["Al", "2f", 0.5, 0.5, 0.2622], ["As", "2g", 0, 0.5, 0.3806], ["Se", "2g", 0, 0.5, 0.8536]], "relaxed_in": "r²SCAN", "starting_structure": "a calculated one, made by putting other elements into a structure from the Materials Project or the Crystallography Open Database and relaxing it with the learned potential PET-OMat"}, "ground_state": {"method": "r²SCAN", "program": "our DFT code", "energy_above_hull_meV_per_atom": 18, "magnetic_order": "none"}, "notes_on_the_results": {"notes": ["Its levels in DD-RSH-CAM aren't settled, since at a charge of 0 a carrier has a wide orbital, which in so small a cell gains up to 0.2 eV too much by exchange with itself.", "Counting from the valence-band top, the study from r²SCAN's energies, in HSE06's gap of 2.1 eV, has (+1/0) shallow, about 0.029 eV from the conduction-band bottom by a hydrogen-like model.", "These further numbers aren't settled. By DD-RSH-CAM's own states, at +1, 0 and −1, (+1/0) lies 0.06 eV below the conduction-band bottom, and (0/−1) lies 0.04 eV below the conduction-band bottom. The energy of so spread an electron depends on the cell. At its one k-point, the perfect crystal's lowest empty level lies 0.45 eV above the conduction-band bottom, and the electron gains up to 0.22 eV by exchange with itself."]}, "run_times": {"this_property": ["Our DFT code, r²SCAN DFPT permittivity and Born charges with their ground state (8 atoms, 100 k-points, further k-points of its own for the field's response): 1.7 min on 4 vCPUs (Intel Xeon).", "Our DFT code, RPA@r²SCAN dielectric matrix at one q-point with its ground state (8 atoms, 4 k-points, 794 empty bands, 150 eV screening cutoff): 13 s on 16 vCPUs (AMD EPYC).", "Our DFT code, DD-RSH-CAM single point (8 atoms, 50 k-points): 36 s on 16 vCPUs (AMD EPYC).", "Our DFT code, DD-RSH-CAM's screened stand-in single point with band energies (8 atoms, 50 k-points, bands at 2 k-points): 74 s on 16 vCPUs (AMD EPYC).", "Our DFT code, r²SCAN single point (8 atoms, 50 k-points): 8 s on 4 vCPUs (AMD EPYC).", "Our DFT code, HSE06 single point with band energies (8 atoms, 50 k-points, bands at 2 k-points): 29 s on 16 vCPUs (AMD EPYC).", "Our DFT code, r²SCAN single point with band energies (8 atoms, 150 k-points, bands at 4 k-points): 11 s on 4 vCPUs (AMD EPYC).", "Our DFT code, r²SCAN DFPT Γ-point phonons, permittivity and Born charges with their ground state (8 atoms, 100 k-points, further k-points of its own for the field's response): 30 s on 16 vCPUs (AMD EPYC).", "pydefect, finite-size charge corrections, 10 runs: 2 to 3 s each on 4 vCPUs, summing to 24 s.", "Its runs, timed or not, include those on the perfect crystal, and the semilocal search for the defect's structures."]}}